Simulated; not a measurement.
{"step": "Si• + HCl → Si–Cl + H", "site": "a dangling bond on Si, backed by one Ge, one O and one Si", "place": "0.7 Å into the Si₀.₅Ge₀.₅ from interface 1, the upper (001) face of Si₀.₅Ge₀.₅ under SiO₂", "stack": "HfO₂/SiO₂ on Si₀.₅Ge₀.₅(001)", "series": ["a molecule that passivates one dangling bond and frees an H atom (at H102, a dangling bond on Si, backed by one Ge, one O and one Si) in a stack of HfO₂/SiO₂ on Si₀.₅Ge₀.₅(001), by the molecule", "X• + HCl → X–Cl + H (X is the site's own atom), at the dangling bond that H102 leaves in a stack of HfO₂/SiO₂ on Si(001), and in stacks of the same bonding, by the channel's share of Ge"], "model": "The clean cell has 289 atoms and is 10.9 × 10.9 Å in the plane. It repeats 16 Å of Si₀.₅Ge₀.₅, 6 Å of amorphous SiO₂, 10 Å of amorphous HfO₂ and 6 Å of amorphous SiO₂, with no vacuum. The cell is a periodic stack of 16 Å of Si₀.₅Ge₀.₅(001), at Si's r²SCAN lattice in the plane, and 10 Å of amorphous HfO₂, of about 9.5 g/cm³, with 6 Å of amorphous SiO₂ between them on each side. The alloy is ordered, and its outermost plane on each face is all Si. The channel's two faces have 24 Si–O and 4 Si–H bonds, and 2 Si–Si between their own atoms. The film has just enough oxygen to close every shell. The learned potentials NEP89 and PET-MAD melted the film and cooled it over about 160 ps, with restraints that kept the faces' chosen bonds, the layers and a small dipole, and kept it from crystallising. It was chosen from several such quenches for a clean gap and a weak field in the channel, in r²SCAN, as HfO₂/SiO₂ on Si(001), whose elements were then changed. r²SCAN made and undid 12 defects in it, to let it settle, and relaxed its atoms and its period. A real interface has many local structures, and this is only one model.", "method": "Plane-wave PAW DFT in our DFT code, with waves that fade out about a cutoff of 510 eV and end at 561, the one k-point (¼, ¼, ¼) and 0.01 eV of Gaussian smearing. A model of springs sketched routes for this step, with its possible partners and the sides from which they meet. PET-MAD and another learned potential followed those, and proposed 6 routes. The meta-GGA r²SCAN took a single point at each one's top, and relaxed the ends of the lowest 5, with all atoms free in a fixed lattice. It ran a climbing-image nudged elastic band of five inner images on 2 of them, and the one with about the lowest top is given, with a preference for the named bonds and for low ends. The values in the screened hybrid HSE06, the double range-separated hybrid HISS, the long-range corrected hybrid LC-ωPBE, r²SCAN+rVV10 and the GGA RPBE are single points on r²SCAN's structures. The periodic images of each stage's fitted dipole are removed by this study's own model of layered dielectrics. Every functional's start, top and end were solved with a search for lower electronic states. This is one step at one site of one model, and another mechanism can be lower. The energies have no vibrations, tunnelling or temperature.", "known_errors": "Against 10 measured activation energies of H₂'s reaction with dangling bonds and of the H's loss, with zero-point terms, HSE06 was 0.35 eV off on average (16% of their size). That missed our marks, but beat predicting no change between like cases. The others' mean misses were: HISS 0.36 eV (17%), r²SCAN 0.39 eV (18%). At the Si and Ge of a channel, its barriers counted from H₂ in the gas were on average 0.33 eV too low (21%), and its energies to free an H atom 0.48 eV too high (18%). Some of the measured barriers count from H₂ dissolved in the oxide, which could move that first error by 0.1 eV (6%) either way. Those are all in Si, SiGe, SiC or SiO₂, and no other material's, passivant's or step's energy was checked. In 162 cases drawn at random, a wider search from another seed found a top over 0.1 eV lower in r²SCAN for 11, by up to 1.05 eV (65% of its barrier). In 124 cases, VASP's r²SCAN barrier on the same structures differed by 0.01 eV on average (0.9%). A site alone was relaxed once from the clean stack's structure, with no search for lower forms. ", "notes": ["In r²SCAN the H that is given off ends bonded to Si77, and not as a free atom.", "In r²SCAN the path passes a well of at least 0.33 eV, so it is more than one step, and only one of its tops was climbed.", "The hybrids' values are single points on r²SCAN's path.", "In HSE06, HISS, LC-ωPBE, r²SCAN, r²SCAN+rVV10 and RPBE the top has an electron in the stack's own bands, or on atoms further from the site. Its energy then may depend on this thin cell, so no barrier or reaction energy uses it.", "In HSE06, HISS, LC-ωPBE, r²SCAN, r²SCAN+rVV10 and RPBE the end has a hole in the stack's own bands, or on atoms further from the site. Its energy then may depend on this thin cell, so no barrier or reaction energy uses it."], "conventions": "The reaction energy is the end's less the start's. Each is this route's own local minimum, with the reactants or the products side by side, and their lowest form can lie well under it. Atoms keep their numbers in the clean stack, but for added ones and the site's own H, which follow those, and z runs across the layers. Each near atom is given in one periodic image, so a bond may cross the cell's edge. An IAO charge is an atom's charge in our DFT code's intrinsic atomic orbitals.", "bonds_in_r²SCAN": {"broken": ["Cl290–H291"], "formed": ["Si77–H291", "Si91–Cl290"]}, "eV over the neutral dangling bond alone and HCl in the gas": {"start": {"HSE06": 0.83, "HISS": 0.73, "LC-ωPBE": 0.78, "r²SCAN": 0.58, "r²SCAN+rVV10": 0.27, "RPBE": 1.46}}, "eV over the neutral passivated site alone and a free H atom": {"start": {"HSE06": 0.08, "HISS": 0.11, "LC-ωPBE": 0.21, "r²SCAN": -0.05, "r²SCAN+rVV10": -0.11, "RPBE": 0.16}}, "reaction_energy_between_the_separated_parts_eV": {"HSE06": 0.75, "HISS": 0.62, "LC-ωPBE": 0.57, "r²SCAN": 0.62, "r²SCAN+rVV10": 0.39, "RPBE": 1.31}, "paths": {"r²SCAN": {"distance_along_it_angstrom": [0.0, 2.29, 4.03, 6.01, 7.36, 8.17, 9.79], "uncorrected_energy_eV": [0.0, 0.51, -0.46, -0.78, -0.62, -0.46, -0.84], "lengths_angstrom": {"Si77–H291": [5.33, 5.6, 4.11, 2.42, 2.68, 2.95, 1.58], "Si91–Cl290": [3.3, 2.41, 2.07, 2.08, 2.07, 2.07, 2.07], "Cl290–H291": [1.29, 1.39, 2.78, 4.19, 4.0, 3.88, 4.47]}}}, "hydrogen's_vibrations_in_r²SCAN": {"moving_atoms_with_all_others_held": ["H291"], "harmonic_modes_per_cm": {"start": [386, 606, 2715], "top": [475, 589, 1294], "end": [752, 780, 1601]}, "note": "The top's unstable mode needs atoms that are held here, so it isn't among these, and the top's zero-point term keeps a mode too many.", "zero_point_energy_to_add_eV": {"barrier": {"H": -0.084, "D": -0.059}, "reverse_barrier": {"H": -0.048, "D": -0.034}, "reaction_energy": {"H": -0.036, "D": -0.025}}}, "electrons_in_HSE06": {"gap of Si₀.₅Ge₀.₅, eV": 0.74, "start": {"iao_charges": {"Cl290": -0.16, "H291": 0.22, "Si91": 0.54}, "hirshfeld_spins": {"Si91": 0.52}, "localised orbitals over the valence edge of Si₀.₅Ge₀.₅": [{"eV": -0.21, "spin": "up", "filling": 1.0, "largest_shares": {"Si91": 0.37, "Si88": 0.08, "Ge81": 0.07}}]}, "top": {"iao_charges": {"Cl290": -0.02, "H291": 0.19, "Si91": 0.76}, "hirshfeld_spins": {"Si91": 0.08, "Si93": 0.04, "Si92": 0.04, "Si88": 0.04}}, "end": {"iao_charges": {"Cl290": -0.27, "H291": -0.16, "Si91": 0.85}, "hirshfeld_spins": {"Ge69": 0.17, "Si77": 0.05, "Si78": 0.04, "H291": 0.04}}}, "ends_in_r²SCAN": {"start": [{"atom": "Cl290", "bonds_angstrom": {"H291": 1.291}}, {"atom": "H291", "bonds_angstrom": {"Cl290": 1.291}}, {"atom": "Si91", "bonds_angstrom": {"O97": 1.662, "Si88": 2.323, "Ge81": 2.35}, "bond_angles_degrees": [108.3, 108.7, 111.5]}], "end": [{"atom": "Cl290", "bonds_angstrom": {"Si91": 2.075}}, {"atom": "H291", "bonds_angstrom": {"Si77": 1.577}}, {"atom": "Si91", "bonds_angstrom": {"O97": 1.656, "Cl290": 2.075, "Ge81": 2.321, "Si88": 2.327}, "bond_angles_degrees": [99.6, 104.7, 109.5, 109.6, 115.4, 117.9]}]}, "near_atoms_in_r²SCAN_angstrom": {"start": {"H291": [0.43, -1.23, 1.09], "Cl290": [-0.04, -0.15, 1.62], "Ge84": [1.75, 0.5, -1.22], "Si92": [0.83, 2.48, -0.12], "O103": [0.1, 2.59, 1.37], "Si91": [-2.53, -1.22, -0.26], "Si76": [0.51, -0.88, -2.78], "Ge81": [-0.93, -2.32, -1.58], "O106": [2.78, -1.18, 1.43], "O101": [0.66, -3.17, 1.1], "Si95": [3.39, -0.68, 0.01], "Si275": [-1.19, 3.03, 2.25], "Si90": [0.17, -3.92, -0.28], "Si88": [-3.67, 0.4, -1.48], "O272": [-1.35, -2.63, 2.78], "O205": [-2.06, 1.77, 2.8], "Si119": [0.19, -3.18, 2.66], "O129": [-3.19, -0.59, 2.65], "O97": [-3.63, -2.35, 0.27], "O236": [1.42, -2.35, 3.35], "Si160": [2.91, -1.87, 2.87], "Si66": [1.81, -2.28, -4.19], "Ge85": [4.48, -2.3, -1.38], "Si77": [3.14, -3.66, -2.8], "Si82": [1.78, -5.09, -1.52], "Si94": [-4.73, -3.49, -0.18]}, "top, those over 0.1 Å from the start": {"H291": [0.0, 0.0, 0.0], "Cl290": [-1.03, -0.26, 0.89], "O103": [0.11, 2.37, 1.41], "Si91": [-2.55, -1.38, -0.62], "Ge81": [-0.83, -2.46, -1.72], "O106": [2.67, -1.01, 1.45], "O205": [-2.07, 1.82, 2.93], "O97": [-3.49, -2.37, 0.29], "O236": [1.38, -2.24, 3.33]}, "end, those over 0.1 Å from the start": {"H291": [1.95, -2.54, -1.56], "Cl290": [-1.08, -0.24, 0.8], "Ge84": [1.78, 0.41, -1.26], "Si92": [0.86, 2.33, -0.07], "O103": [0.14, 2.33, 1.43], "Si91": [-2.38, -1.29, -0.44], "Ge81": [-0.84, -2.46, -1.72], "O106": [2.7, -1.02, 1.44], "Si275": [-1.12, 2.93, 2.29], "O272": [-1.35, -2.52, 2.8], "O205": [-2.05, 1.79, 2.97], "O129": [-3.28, -0.55, 2.72], "O97": [-3.39, -2.35, 0.33], "Ge85": [4.64, -2.29, -1.26], "Si77": [2.91, -3.43, -2.43], "Si82": [1.79, -5.22, -1.42], "Si94": [-4.54, -3.47, -0.11]}}, "other_routes_in_r²SCAN": ["Its top lies 0.61 eV under the given one's, and in it Ge84–Cl290 also forms and Si91–Cl290 doesn't change as named.", "Its start relaxed to quite another structure and its end relaxed to quite another structure.", "Its start relaxed to quite another structure.", "Its start relaxed to quite another structure and its end relaxed to quite another structure."], "run_times": ["r²SCAN relaxation in our DFT code (289 atoms): 192 s on 16 vCPUs (AMD EPYC).", "r²SCAN single point with a search for lower states in our DFT code, 2 runs (288 to 289 atoms): 291 to 392 s each on 32 vCPUs (AMD EPYC, Intel Xeon).", "sketches of the reaction's routes from a model of springs: 6 s on 2 vCPUs (AMD EPYC).", "searches for saddles and their ends with a learned potential, and not DFT (290 atoms): 58 s on one shared H100.", "r²SCAN single point in our DFT code, 6 runs (290 atoms): 176 to 294 s each on 32 vCPUs (AMD EPYC 9755, Intel Xeon).", "r²SCAN relaxation of a reaction's end in our DFT code, 5 runs (289 to 290 atoms): 15 to 77 s each on one H100.", "r²SCAN relaxation of a reaction's end in our DFT code, 9 runs (288 to 290 atoms): 339 to 3,701 s each on 32 vCPUs (AMD EPYC, AMD EPYC 9755, Intel Xeon).", "search of the reaction's routes with the learned potential PET-MAD (290 atoms): 914 s on 16 vCPUs (AMD EPYC).", "r²SCAN elastic band in our DFT code, 2 runs (290 atoms): 5,620 to 6,171 s each on 60 vCPUs (AMD EPYC, Intel Xeon).", "r²SCAN single point with a search for lower states in our DFT code, 4 runs (289 to 290 atoms): 24 to 35 s each on one H100.", "HSE06 single point with a search for lower states in our DFT code, 6 runs (288 to 290 atoms): 73 to 106 s each on one H100.", "HISS single point with a search for lower states in our DFT code, 6 runs (288 to 290 atoms): 95 to 166 s each on one H100.", "RPBE single point with a search for lower states in our DFT code, 4 runs (289 to 290 atoms): 16 to 25 s each on one H100.", "RPBE single point with a search for lower states in our DFT code, 2 runs (288 to 289 atoms): 175 to 307 s each on 32 vCPUs (Intel Xeon).", "r²SCAN+rVV10 single point with a search for lower states in our DFT code, 4 runs (289 to 290 atoms): 19 to 35 s each on one H100.", "r²SCAN+rVV10 single point with a search for lower states in our DFT code, 2 runs (288 to 289 atoms): 162 to 554 s each on 32 vCPUs (AMD EPYC).", "LC-ωPBE single point with a search for lower states in our DFT code, 6 runs (288 to 290 atoms): 167 to 554 s each on one H100.", "r²SCAN displacements of hydrogen in our DFT code, 3 runs (290 atoms): 854 to 1,373 s each on 32 vCPUs (Intel Xeon)."]}